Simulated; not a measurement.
{"formula": "Lu(OH)2Br", "space_group": "Pnma", "property": "relaxed structure and formation energy", "method": {"name": "r²SCAN+rVV10", "program": "dft", "known_error": "On layered crystals in our tests, it missed measured formation enthalpies by 0.08 eV per atom and volumes by 1.9% on average. Its competing phases and elements may have used any of our builds. Put on one zero, their energies agreed within 0.13 meV per atom in nine of ten, but about one magnetic run in fifty ended in another state."}, "notes": ["A learned potential took the relaxation's first steps, and DFT finished it. No distortion of lower symmetry was looked for, except any that an order of spins or orbitals brings, so the crystal may be unstable against one.", "The hull is built from a list of measured and predicted phases of these elements, in the same method. Most of those were relaxed by a learned potential and then loosely by DFT, which in a few left the potential's cell as it was.", "The formation energy leaves out zero-point energy, which matters with so much hydrogen.", "A label such as O1 counts that element's sites, in the structure's order.", "Our list of phases has no other structure of this formula, so none was compared.", "The gap in r²SCAN+rVV10 is typically 20 to 30% too narrow, by our tests."], "structure": {"cell": {"a": 13.178, "b": 3.564, "c": 6.178}, "sites": [["Lu", "4c", 0.0497, 0.25, 0.2494], ["O", "4c", 0.0426, 0.25, 0.6312], ["O", "4c", 0.4236, 0.25, 0.5009], ["H", "4c", 0.1113, 0.25, 0.6879], ["H", "4c", 0.3535, 0.25, 0.4527], ["Br", "4c", 0.2884, 0.25, 0.8973]], "relaxed_in": "r²SCAN+rVV10", "before_relaxation": {"source": "a guess, made by putting other elements into another crystal's structure, and relaxing or resizing it with learned potentials", "space_group": "Pnma", "cell": {"a": 13.18, "b": 3.58, "c": 6.203}, "sites": [["Lu", "4c", 0.0507, 0.25, 0.2493], ["O", "4c", 0.0417, 0.25, 0.6321], ["O", "4c", 0.4236, 0.25, 0.5014], ["H", "4c", 0.1098, 0.25, 0.6896], ["H", "4c", 0.3541, 0.25, 0.4505], ["Br", "4c", 0.2867, 0.25, 0.8989]]}}, "values": {"formation_energy_eV_per_atom": -2.181, "energy_above_hull_meV_per_atom": 0, "cohesive_energy_eV_per_atom": 4.92, "band_gap_eV": 4.55, "gap_is_direct": true, "least_direct_gap_eV": 4.55, "density_g_per_cm3": 6.61, "volume_Å3_per_atom": 12.09, "magnetic_order": "none", "dimensions_of_bonding": 2, "is_polar": false, "nearest_neighbours_Å": {"O–H": 0.97, "Lu–O": 2.27, "H–Br": 2.61}, "neighbours": {"Lu": "6 O at 2.27 to 2.38 Å and 2 Br at 2.93 Å [1 more Br at 3.83 Å]", "O1": "1 H at 0.97 Å and 3 Lu (2 at 2.28 and 1 at 2.36 Å)", "O2": "1 H at 0.97 Å and 3 Lu (1 at 2.27 and 2 at 2.38 Å)", "H1": "1 O at 0.97 Å, facing 1 Br at 2.67 Å (O–H···Br 172°)", "H2": "1 O at 0.97 Å, facing 2 Br at 2.61 Å (O–H···Br 136°)", "Br": "3 H (2 at 2.61 and 1 at 2.67 Å) (bonded to other atoms) and 2 Lu at 2.93 Å (Lu–Br–Lu 75°)"}, "shortest_distances_of_other_pairs_Å": {"Lu–Lu": 3.56}, "lowest_mixture_of_other_formulas": [{"formula": "Lu(OH)Br2·5H2O", "space_group": "P-1", "share_of_atoms": 0.556, "formation_energy_eV_per_atom": -1.369, "structure_is_by_analogy": true}, {"formula": "LuOBr", "space_group": "R-3m", "share_of_atoms": 0.333, "formation_energy_eV_per_atom": -3.192, "structure_is_from": "Alexandria"}, {"formula": "LuO(OH)", "space_group": "P2_1", "share_of_atoms": 0.111, "formation_energy_eV_per_atom": -2.893, "structure_is_from": "the Materials Project"}], "energy_above_that_mixture_meV_per_atom": -34}, "notes_on_the_results": {"notes": ["Through its 6 O and 2 Br, Lu shares faces with 2 Lu, and edges with 4 Lu.", "The strongest bonds, judged by their lengths, form layers, and the shortest contact between those is H–Br at 2.61 Å. Between atoms other than H it is O–Br at 3.38 Å.", "The formation energy is relative to hcp Lu (ferromagnetic in r²SCAN+rVV10, unlike the real metal; the moments lower that metal by about 25 meV per Lu atom), O₂ molecules, H₂ molecules and solid Br₂.", "The LuOBr in the mixture lies 13 meV per atom below a measured form, which is in space group P4/nmm (COD 2214421).", "The relaxed crystal is itself among the listed phases, one built by analogy with a form of LuO₂H₂Cl.", "No moments survive from a start with parallel spins.", "The band gap is direct, at Γ."]}, "run_times": {"relaxation_and_ground_state": ["The learned potential PET-MAD, first guess at the structure, which DFT may not use (24 atoms): 18 s on 4 vCPUs (AMD EPYC).", "r²SCAN+rVV10 single point (24 atoms, 30 k-points, spin-polarised): 26 s on 4 vCPUs (Intel Xeon).", "r²SCAN+rVV10 relaxation, 2 runs (24 atoms): 10 s (30 k-points, 8 steps) and 10 s (140 k-points, 2 steps) on 16 vCPUs (Intel Xeon).", "r²SCAN+rVV10 single point with band energies (24 atoms, 30 k-points, bands at 66 k-points): 16 s on 16 vCPUs (Intel Xeon).", "r²SCAN+rVV10 single point with band energies (24 atoms, 30 k-points, bands at 4 k-points): 14 s on 4 vCPUs (Intel Xeon).", "Together these used 13 vCPU-minutes."]}}